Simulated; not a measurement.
{"formula": "Mn2Pd3Au2", "space_group": "C2/m", "property": "Mössbauer parameters", "of": {"nucleus": "197Au"}, "method": {"name": "r²SCAN", "program": "dft", "known_error": "Those of linear gold(I) were 11 to 38% too small, and those of square-planar gold(III) up to 1.9 mm/s off, most of all where the measured one is near zero. These runs use the DFT code's usual PAW data, as the ground state did."}, "notes": ["The hyperfine field rests on the calculated magnetic order, leaves out its orbital and dipolar parts, which can be as large, and isn't given as a value. It has hardly been tested at this nucleus, and may be several times off.", "Spin–orbit coupling is left out, which can move the gradients at and beside Au. In our tests it moved some heavy elements' by next to nothing, and Bi's in Bi₂Se₃ by over half.", "The gradients are those of the magnetic state, whose order, uneven filling of the orbitals or slight distortion can give a site a gradient or an asymmetry that the structure's symmetry forbids.", "Where the asymmetry is near 1, the signs and Vzz's axis say little.", "The remaining notes are on the crystal's structure and ground state.", "r²SCAN can give a metal moments that are too large, or that the real one lacks, and can choose the wrong order."], "values": {"sites": {"Au": {"isomer_shift_mm_per_s": null, "quadrupole_splitting_mm_per_s": 0.66, "Vzz_1e21_V_per_m2": 5.42, "asymmetry": 0.96, "Vzz_axis": "along b", "contact_hyperfine_field_T": null}}}, "structure": {"cell": {"a": 8.955, "b": 3.894, "c": 6.354, "beta": 98.26}, "sites": [["Mn", "4i", 0.4244, 0, 0.2649], ["Pd", "2a", 0, 0, 0], ["Pd", "4i", 0.2817, 0, 0.8558], ["Au", "4i", 0.1378, 0, 0.4245]], "relaxed_in": "r²SCAN", "starting_structure": "a calculated one from the Alexandria database"}, "ground_state": {"method": "r²SCAN", "program": "dft", "energy_above_hull_meV_per_atom": 54, "magnetic_order": "antiferromagnetic"}, "notes_on_the_results": {"notes": ["The parameters are for atoms at rest. Velocities are for the γ ray of 77.3 keV. The splitting has the sign of eQVzz, for the ground level's tabulated quadrupole moment Q of +547 mb (Stone, IAEA, INDC(NDS)-0833, 2021).", "At Au the isomer shift comes out as +2.14 mm/s.", "At Au the calculation gives a contact hyperfine field of size 24.8 T.", "By Löwdin's projections in the DFT code, Au's d orbitals hold 9.72 electrons, and dxy + dx²−y² − (dxz + dyz)/2 − dz² is −0.01, with z along the axis of Vzz. These counts move charge from anions to cations, so they compare only between sites with like neighbours, and to about 0.03 electron. A positive imbalance makes Vzz more positive, but uneven p orbitals, which aren't counted, often outweigh it.", "The isomer shift is against a source in Pt, from the density at the nucleus by a straight line that is fitted to the measured shifts of 12 sites. It misses those by nearly a fifth of their range, so the shift isn't given as a value."]}, "run_times": {"this_property": ["r²SCAN single point with electric field gradients (14 atoms, 882 k-points, spin-polarised): 95 s on 16 vCPUs (Intel Xeon).", "r²SCAN single point with electric field gradients on a coarser k-mesh as a check (14 atoms, 432 k-points, spin-polarised): 77 s on 16 vCPUs (Intel Xeon).", "r²SCAN single point (14 atoms, 432 k-points, spin-polarised): 42 s on 16 vCPUs (AMD EPYC).", "Together these used 57 vCPU-minutes."]}}